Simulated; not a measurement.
{"formula": "Y5Ag2Si2", "space_group": "Cmce", "property": "electric field gradients and quadrupole couplings", "method": {"name": "r²SCAN", "program": "dft", "known_error": "In our tests on 74 crystals, 83 quadrupole couplings of various elements lay typically 10% from the measured ones, and within 25% four times in five, though small ones can be far off."}, "notes": ["The gradients are for atoms at rest. Vzz is the tensor's principal value of largest size. A site's number counts its element's sites in the structure's order."], "caution": "Some of these results are doubtful; see the notes after them.", "values": {"sites": {"Y1": {"Vzz_1e21_V_per_m2": 4.38, "asymmetry": 0.13}, "Y2": {"Vzz_1e21_V_per_m2": 1.85, "asymmetry": 0.64}, "Ag": {"Vzz_1e21_V_per_m2": -8.18, "asymmetry": 0.16, "Vzz_axis": "along a (towards a neighbouring Y)"}, "Si": {"Vzz_1e21_V_per_m2": 2.58, "asymmetry": 0.49}}}, "structure": {"cell": {"a": 15.7, "b": 7.496, "c": 7.505}, "sites": [["Y", "4a", 0, 0, 0], ["Y", "16g", 0.1318, 0.1805, 0.3251], ["Ag", "8d", 0.2122, 0, 0], ["Si", "8f", 0, 0.1188, 0.6202]], "relaxed_in": "r²SCAN", "starting_structure": "a calculated one from the Alexandria database"}, "ground_state": {"method": "r²SCAN", "program": "dft", "energy_above_hull_meV_per_atom": 56, "magnetic_order": "none"}, "notes_on_the_results": {"notes": ["By Löwdin's projections, Ag's d orbitals hold 9.73 electrons, and dxy + dx²−y² − (dxz + dyz)/2 − dz² is +0.01, with z along the axis of Vzz. These counts move charge from anions to cations, so they compare only between sites with like neighbours, and to about 0.03 electron. A positive imbalance makes Vzz more positive, but uneven p orbitals, which aren't counted, often outweigh it.", "At Y1, Y2 and Si, a coarser mesh of k-points may change the gradient by up to a quarter, or by 0.04 × 10²¹ V/m² where it is small."]}, "run_times": {"this_property": ["r²SCAN single point with electric field gradients, 2 runs (18 atoms): 18 s (200 k-points) and 45 s (480 k-points) on 16 vCPUs (Intel Xeon).", "r²SCAN single point (18 atoms, 200 k-points): 38 s on 16 vCPUs (Intel Xeon).", "Together these used 27 vCPU-minutes."]}}